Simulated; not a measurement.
{"formula": "CaSn", "space_group": "Cmcm", "property": "surface energy and work function", "of": {"face": "(0 0 1)", "termination": "half a plane of CaSn, with CaSn at 2.19 Å beneath it as cut"}, "method": {"name": "r²SCAN on a slab", "program": "dft", "known_error": "In our r²SCAN tests, work functions were 0.2 eV too low on average and up to 0.7 (37 faces of 16 crystals), and five elements' mean surface energies within 21% of measurement; compounds' are untested."}, "notes": ["The surface stress is rough: in our test on one face of a metal, it went from 0.8 to 1.9 N/m with the mesh and the thickness.", "The cut leaves half of one plane on each side, and a face that ends in a whole plane can have very different values.", "The cut breaks 18.0 Ca–Sn (3.30 to 3.48 Å), 3.6 Ca–Ca (3.77 Å) and 3.6 Sn–Sn (2.93 Å) bonds per nm², for the two new faces together.", "The slab is bare and stoichiometric. A learned potential (PET-OMat) chose its cut and starting positions, from which r²SCAN relaxed it. A reconstruction may have been missed, and no other thickness was tried.", "The values leave out spin–orbit coupling."], "structure": {"cell": {"a": 4.818, "b": 11.522, "c": 4.37}, "sites": [["Ca", "4c", 0, 0.1335, 0.25], ["Sn", "4c", 0, 0.4155, 0.25]], "relaxed_in": "r²SCAN", "starting_structure": "a calculated one from the Materials Project", "slab": {"atoms": 32, "thickness_A": 17.5, "surface_cell": {"a": 6.24, "b": 9.24, "gamma": 74.1}}}, "values": {"surface_energy_J_per_m2": 0.74, "work_function_eV": 3.66, "tensile_surface_stress_averaged_over_directions_N_per_m": 1.2, "outer_atoms_move_out_from_slab_middle_A": {"Ca": -0.07, "Sn": 0.1}}, "ground_state": {"method": "r²SCAN", "program": "dft", "energy_above_hull_meV_per_atom": 0, "magnetic_order": "none"}, "notes_on_the_results": {"notes": ["Another cut of this face gives 0.64 J/m²."]}, "run_times": {"this_property": ["The learned potential PET-OMat, first guess at the structure, which DFT may not use (4 atoms): 7 s on 4 vCPUs (AMD EPYC).", "The learned potential PET-OMat, screening and relaxations of candidate slabs, 3 runs (at most 112 atoms): from 24 s (1 face) to 82 s (13 faces) on 16 vCPUs (AMD EPYC), summing to 2.2 min.", "r²SCAN relaxation in a fixed cell, 4 runs (cell with vacuum): from 13 s (12 atoms, 72 k-points, 4 steps) to 82 s (32 atoms, 24 k-points, 5 steps) on 16 vCPUs (AMD EPYC), summing to 2.4 min.", "r²SCAN single point, 5 runs: from 16 s (12 atoms, 156 k-points, cell with vacuum) to 78 s (32 atoms, 54 k-points, cell with vacuum) on 16 vCPUs (AMD EPYC), summing to 2.6 min.", "r²SCAN single point, 3 runs (4 atoms): from 20 s (2,160 k-points) to 29 s (1,755 k-points) on 4 vCPUs (AMD EPYC), summing to 74 s.", "Together these used 2.0 vCPU-hours.", "These runs were for 4 cuts of its faces together."]}}